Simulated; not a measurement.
{"formula": "Tl2ReCl5F", "space_group": "I4mm", "property": "electric field gradients and quadrupole couplings", "method": {"name": "r²SCAN+rVV10", "program": "dft", "known_error": "In our tests on 74 crystals, none a known magnet or with a U, 83 quadrupole couplings lay typically 10% from the measured ones, but small ones can be far off, and in four salts with nearly degenerate d orbitals Fe's Mössbauer splittings were mostly 1.6 to 3 times too large."}, "notes": ["The gradients are for atoms at rest. Vzz is the tensor's principal value of largest size. A coupling is the size of eQVzz/h, for the isotope's tabulated quadrupole moment Q (Stone, IAEA, INDC(NDS)-0833, 2021). A site's number counts its element's sites in the structure's order. The gradients are calculated with harder PAW data than usual, which can change the gradients at elements other than Re by about a tenth.", "Spin–orbit coupling is left out, which can move the gradients at and beside Tl and Re. In our tests it moved some heavy elements' by next to nothing, and Bi's in Bi₂Se₃ by over half.", "The gradients are those of the magnetic state, whose order, uneven filling of the orbitals or slight distortion can give a site a gradient or an asymmetry that the structure's symmetry forbids. Where it makes a site's atoms differ, the largest is given. An NQR line leaves out the hyperfine field of that order, which would split it.", "The remaining notes are on the crystal's structure and ground state.", "Without a U, the gap in r²SCAN+rVV10 of a compound with moments on an open d shell can be several times too narrow.", "With spin–orbit coupling a gap in r²SCAN+rVV10 is usually too narrow, so it needn't be nearer the real one than the gap without.", "The magnetic orders were compared without spin–orbit coupling, which is strong on Re, and can change which is lowest.", "r²SCAN+rVV10 can choose the wrong magnetic order, or give one to a crystal that really has none."], "values": {"sites": {"Tl": {"Vzz_1e21_V_per_m2": 3.97, "asymmetry": 0.07}, "Re": {"Vzz_1e21_V_per_m2": -11.0, "asymmetry": 0.01, "Vzz_axis": "along c (towards a neighbouring F)", "isotope": "187Re", "quadrupole_coupling_size_MHz": 516, "highest_NQR_line_MHz": 155}, "Cl1": {"Vzz_1e21_V_per_m2": 11.6, "asymmetry": 0.0, "isotope": "35Cl", "quadrupole_coupling_size_MHz": 22.8, "highest_NQR_line_MHz": 11.4}, "Cl2": {"Vzz_1e21_V_per_m2": 12.2, "asymmetry": 0.0, "isotope": "35Cl", "quadrupole_coupling_size_MHz": 24.1, "highest_NQR_line_MHz": 12.0}, "F": {"Vzz_1e21_V_per_m2": 10.7, "asymmetry": 0.0}}}, "structure": {"cell": {"a": 6.859, "c": 9.48}, "sites": [["Tl", "4b", 0, 0.5, 0], ["Re", "2a", 0, 0, 0.2486], ["Cl", "2a", 0, 0, 0.4957], ["Cl", "8c", 0.243, 0.243, 0.2472], ["F", "2a", 0, 0, 0.0429]], "relaxed_in": "r²SCAN+rVV10", "starting_structure": "a calculated one from the Alexandria database"}, "ground_state": {"method": "r²SCAN+rVV10", "program": "dft", "energy_above_hull_meV_per_atom": 20, "magnetic_order": "antiferromagnetic"}, "notes_on_the_results": {"notes": ["By Löwdin's projections, Re's d orbitals hold 5.20 electrons, and dxy + dx²−y² − (dxz + dyz)/2 − dz² is +0.09, with z along the axis of Vzz. These counts move charge from anions to cations, so they compare only between sites with like neighbours, and to about 0.03 electron. A positive imbalance makes Vzz more positive, but uneven p orbitals, which aren't counted, often outweigh it."]}, "run_times": {"this_property": ["r²SCAN+rVV10 single point with electric field gradients (18 atoms, 96 k-points, spin-polarised, 800 eV cutoff): 2.9 min on 16 vCPUs (Intel Xeon).", "r²SCAN+rVV10 single point (18 atoms, 96 k-points, spin-polarised): 89 s on 16 vCPUs (AMD EPYC).", "Together these used 69 vCPU-minutes."]}}